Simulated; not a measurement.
{"formula": "ZnO", "space_group": "F-43m", "property": "band gap under pressure", "method": {"name": "r²SCAN, from cells of slightly less and more volume with the shape and atoms relaxed, at 0 K", "program": "dft", "known_error": "In our tests of r²SCAN on nine mostly stiff crystals without moments, the gap's dE/d ln V was on average 1.0 eV from the measured one and its dE/dP 7 meV per GPa, though a soft crystal's error per GPa can be many times that."}, "notes": ["The remaining notes are on the crystal's structure and ground state.", "A real form can lie above another if it is made at high pressure or temperature. DFT can also misrank two forms, as r²SCAN puts rutile above anatase, and hcp Co above bcc.", "The gap of an oxide of Zn, Cd, In or tetravalent Sn in r²SCAN is often half the real one."], "caution": "The crystal's structure or ground state is in some doubt; see the notes after the results.", "structure": {"cell": {"a": 4.553}, "sites": [["Zn", "4a", 0, 0, 0], ["O", "4c", 0.25, 0.25, 0.25]], "relaxed_in": "r²SCAN", "starting_structure": "a calculated one from the Materials Project"}, "values": {"gap_slope_with_pressure_meV_per_GPa": 9.5, "gap_slope_with_log_volume_eV": -1.43, "least_direct_gap_slope_with_log_volume_eV": -1.43, "hydrostatic_bulk_modulus_GPa": 150}, "measured": ["Measured on ZnO (wurtzite, P63mc): bulk modulus 139.4 GPa.", "Measured on ZnO (P63mc): bulk modulus 144.7 GPa (optical interferometry).", "Measured on ZnO (zincite, P63mc): bulk modulus 142.6 GPa (single crystal, 298 K, adiabatic, constant electric field).", "Measured on ZnO (wurtzite, P63mc): pressure slope of the gap 25 meV/GPa (direct gap).", "Measured on ZnO (P63mc): pressure slope of the gap 24.7 meV/GPa."], "ground_state": {"method": "r²SCAN", "program": "dft", "energy_above_hull_meV_per_atom": 9, "band_gap_eV": 1.13, "magnetic_order": "none"}, "notes_on_the_results": {"notes": ["With 2% less and more volume (steps of 0.02 in ln V), and the shape and atoms relaxed, the pressure changes by +3.14 and −2.87 GPa, which is a bulk modulus of 150 GPa.", "The r²SCAN gap changes by +28 meV when squeezed and by −29 meV when stretched, so dE/d ln V is −1.43 eV and dE/dP is 9.5 meV per GPa.", "The gap stays direct, so the least direct gap has nearly the same slope.", "The remaining notes are on the crystal's structure and ground state.", "The crystal lies 9 meV per atom above another structure of this formula, a measured one (COD 2300450) in space group P6_3mc."]}, "run_times": {"this_property": ["r²SCAN relaxation in a fixed cell, 3 runs (2 atoms, 12×12×12 k-mesh, 1 step): 2 s each on 4 vCPUs (AMD EPYC), summing to 6 s.", "r²SCAN single point with band energies, 3 runs (2 atoms, 7×7×7 k-mesh, bands at 47 k-points): 1 s each on 4 vCPUs (AMD EPYC), summing to 3 s.", "Together these used 36 vCPU-seconds."]}}